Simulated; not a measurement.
{"formula": "K6Co2O7", "space_group": "P2_1/c", "property": "Bader charges", "method": {"name": "r²SCAN+U (U = 2.3 eV on Co), with Bader's analysis of the density", "program": "our DFT code", "known_error": "In our tests on over 100 crystals, our DFT code's and VASP's mean charges of an element differed by 0.01 e in the median, and by about 0.3 e at most, in perchlorates, where our DFT code's match a calculation with all the electrons."}, "notes": ["A Bader charge is not an oxidation state: in a salt it's usually smaller, and in an alloy it also counts how the atoms share the space.", "Our own script averages the atoms' charges, and gives any maximum of the density on a bond between two like atoms of a non-metal or metalloid to those atoms.", "The remaining notes are on the crystal's structure and ground state.", "In our tests on oxides, the gap in r²SCAN with a U missed measured ones by 0.5 eV on average, and was about as often too wide as too narrow.", "r²SCAN+U can choose the wrong magnetic order, or give one to a crystal that really has none."], "values": {"mean_charges_e": {"K": 0.84, "Co": 1.66, "O": -1.19}, "mean_basin_volumes_Å3": {"K": 20.2, "Co": 9.1, "O": 18.5}}, "structure": {"cell": {"a": 6.551, "b": 9.07, "c": 11.023, "beta": 124.07}, "sites": [["K", "4e", 0.0808, 0.204, 0.2134], ["K", "4e", 0.3046, 0.5259, 0.0591], ["K", "4e", 0.4385, 0.1513, 0.0703], ["Co", "4e", 0.1883, 0.6428, 0.6357], ["O", "2a", 0, 0, 0], ["O", "4e", 0.0041, 0.1987, 0.4303], ["O", "4e", 0.2508, 0.5922, 0.8087], ["O", "4e", 0.4658, 0.6655, 0.6428]], "relaxed_in": "r²SCAN+U (U = 2.3 eV on Co)", "starting_structure": "a calculated one from the Materials Project"}, "ground_state": {"method": "r²SCAN+U", "program": "our DFT code", "energy_above_hull_meV_per_atom": 0, "magnetic_order": "antiferromagnetic"}, "run_times": {"this_property": ["Our DFT code, r²SCAN+U single point with Bader charges (30 atoms, 72 k-points, spin-polarised): 1.9 min on 16 vCPUs (AMD EPYC)."]}}